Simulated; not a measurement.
{"material": "amorphous SiO₂/largely crystalline HfO₂ with an oxide layer of 50% Al and 50% Mg, at 3.6×10¹⁴ cations/cm²", "family": "thinner and thicker dipole layers between amorphous silica and largely crystalline hafnia", "design": {"dopant": "Mg", "codopant": "Al", "share": 50, "cations": 4}, "added_cations_1e14_per_cm2": {"Al": 1.81, "Mg": 1.81}, "method": "Learned potentials made this structure. NEP89 quenched the two films, and PET-MAD relaxed them, and then, with every mass set to 25 u, melted the middle of the stack at 5000 K, held it at 3200 K for 4.5 ps, cooled it to 1400 K in 9 ps and then to 100 K, and relaxed it. r²SCAN at 500 eV (PAW, Γ point, dipole correction) then relaxed it for up to 12 steps, towards 0.12 eV/Å. Atoms tagged 0 stayed where the potentials put them, and those tagged 2 moved as one body. The undoped stacks' and crystalline oxides' values were calculated beforehand in the DFT code, with the same PAW files. A threshold shift is the vacuum step of a blank, which is the same stack with a layer of HfO₂, less this stack's. The blank's layer has as many cations as this one. What HSE06 adds to the blank is taken from a blank with eight. No cell was tested for whether bonds still join the silica to the hafnia.", "check_against_measurements": "At this dose the method failed its check. With La, Al and Y, mean shifts from the blank were 0.165 V off, where predicting no shift gives 0.166, though the three came out in the measured order. From the stack with no layer, which wasn't the check's zero, they were 0.05 V off. The measured values were interpolated or scaled from other doses, and the other elements and quantities are unchecked at this one. Measured with Al alone, in other stacks: +40 mV for each 10¹⁴/cm² (Suarez-Segovia et al., IEEE Electron Device Letters), and +0.12 V for 0.56 nm of its oxide (Zheng et al., IEEE Transactions on Electron Devices, 2022). Measured with Mg alone, in other stacks: −0.2 V (Ritzenthaler et al., ICICDT 2015) and −0.5 V (Sato et al., VLSI Symposium 2008), both at unknown doses.", "limits": "There is no silicon channel, gate metal or fixed charge, and the layer was put at the interface by hand. The potentials have no explicit long-range electrostatics. PET-MAD's energies favour large dipoles more than r²SCAN's do, so it probably exaggerates differences between layers. The slab's free faces can set its gap. The melt's height is fixed by an assumed volume for each oxide, which the added thickness mostly repeats.", "note": "This is one small glass. Its step scatters from glass to glass by 0.6 to 1.2 V, depending on the layer, so only the mean of many is a prediction. A state's shares are as the DFT code divides it among the atoms, and another division would give other shares.", "zero_of_the_shifts": "The blank only adds HfO₂ to HfO₂, which should shift nothing, yet its vacuum step lies 0.21 ± 0.05 V from that of the stack with no layer, for an unknown cause. So the zero of these shifts is unsure by about that much, and those from the blank were mostly more negative than the measured ones. This layer's mean shift is negative from the blank and positive from the stack with no layer, so the calculation doesn't show which way it moves a threshold.", "threshold_shift_of_all_cells_V": {"mean": -0.054, "standard_error": 0.075, "cells": 126, "mean_from_the_stack_with_no_layer": 0.156}, "r2SCAN": {"vacuum_step_hafnia_less_silica_eV": -2.489, "slab_gap_eV": 3.494, "highest_filled_state_shares": {"O": 0.95, "Si": 0.04, "Hf": 0.0, "Mg": 0.01, "Al": 0.0}, "lowest_empty_state_shares": {"O": 0.39, "Si": 0.0, "Hf": 0.6, "Mg": 0.0, "Al": 0.01}, "threshold_shift_V": 0.014, "largest_force_left_eV_per_angstrom": 0.064, "dopants": {"Al": {"effective_coordination_number": 3.87, "oxygen_bond_angstrom": 1.792, "share_of_its_oxygens_on_Si": 0.0, "share_of_its_oxygens_on_Hf": 1.0}, "Mg": {"effective_coordination_number": 3.44, "oxygen_bond_angstrom": 1.947, "share_of_its_oxygens_on_Si": 0.67, "share_of_its_oxygens_on_Hf": 0.5}}, "Si_O_Si_bridges": 41, "oxygens_on_one_Si": 14, "O_O_bonds": 0}, "structure_from_the_learned_potentials": {"cell_angstrom": [10.5, 10.5, 28.0], "elements": "O O O O O O Si Si Si O O O Si O Si Si Si Si O O O O O Si O O O Si O O Si O O O Si O O O Si O O Si O O O O O Si Si O Si O O O O O Si O O Si O Si O Si Si Si O O Si O O O O Hf Hf O Hf Hf O O Hf O O O Hf O O O O O O O Hf O Hf O O O O O Hf Hf O O O Hf Hf Hf O Hf O Hf O O O Hf O Hf O O O O O Hf O O O O O Hf O O Hf O Hf O O O Hf O O Hf Hf O O O O Mg Al Al O O Mg", "tags": "110011000000110100011000011101011011011011000001000010111000010101010111122221121222212121222121212221222112111121121212212111122212111111112212111111111", "positions_angstrom": [[0.424, 5.45, 12.862], [3.718, 5.651, 11.129], [2.245, 6.961, 6.274], [9.739, 0.756, 5.487], [0.602, 1.212, 11.407], [7.668, 8.078, 12.101], [4.377, 3.445, 7.055], [8.325, 4.834, 6.836], [2.793, 5.748, 7.202], [3.972, 4.904, 6.423], [1.731, 2.239, 9.126], [9.006, 8.667, 5.815], [3.292, 4.68, 15.613], [2.052, 5.687, 15.356], [6.05, 4.673, 9.064], [7.589, 9.604, 11.765], [5.438, 9.182, 6.892], [8.047, 7.608, 6.612], [8.058, 1.578, 7.258], [2.756, 2.609, 11.386], [4.491, 7.853, 10.926], [2.16, 9.079, 8.025], [0.265, 2.458, 7.064], [9.608, 6.411, 8.847], [4.755, 3.789, 8.616], [6.724, 4.129, 10.474], [3.098, 0.691, 13.07], [0.045, 10.198, 11.373], [3.973, 8.956, 6.216], [8.493, 4.941, 12.382], [6.451, 1.424, 7.136], [6.513, 10.099, 10.679], [5.976, 5.954, 12.411], [10.213, 9.863, 7.695], [10.052, 5.036, 11.632], [0.228, 3.718, 10.897], [1.187, 9.284, 5.617], [5.686, 6.196, 9.383], [0.065, 8.867, 14.07], [9.506, 5.06, 7.948], [9.616, 6.022, 10.403], [4.5, 6.709, 12.159], [5.422, 9.258, 8.535], [1.712, 4.614, 7.674], [3.032, 2.526, 6.942], [6.487, 8.022, 6.485], [5.645, 2.652, 6.424], [4.204, 6.622, 9.856], [9.346, 2.083, 6.398], [3.34, 6.514, 8.515], [2.411, 8.58, 6.489], [6.914, 4.845, 7.683], [7.207, 10.394, 13.15], [8.411, 7.38, 8.221], [0.72, 9.517, 10.099], [8.959, 10.292, 11.222], [1.292, 2.492, 10.696], [0.404, 7.352, 8.618], [8.251, 6.157, 5.899], [1.647, 2.975, 7.696], [6.047, 0.08, 6.332], [3.759, 1.362, 11.705], [5.942, 1.275, 8.669], [6.89, 4.66, 12.006], [10.173, 9.781, 6.074], [5.432, 0.01, 9.598], [8.738, 3.546, 5.914], [4.047, 0.429, 10.379], [0.667, 8.96, 8.638], [7.055, 5.91, 15.14], [0.48, 9.189, 12.545], [5.194, 1.894, 12.185], [10.337, 6.737, 17.809], [2.077, 4.436, 20.98], [9.074, 4.429, 20.986], [0.325, 0.294, 20.689], [0.33, 7.019, 22.082], [0.382, 8.464, 18.319], [5.839, 1.567, 18.164], [7.328, 5.544, 20.701], [5.545, 0.009, 16.862], [7.328, 0.295, 20.695], [5.58, 5.875, 22.513], [0.31, 3.016, 20.497], [3.826, 1.766, 22.081], [8.906, 1.725, 17.735], [2.075, 0.626, 22.498], [1.483, 8.527, 14.821], [5.574, 3.064, 22.466], [2.273, 7.605, 17.363], [2.085, 8.319, 22.445], [3.844, 8.268, 20.493], [0.321, 1.767, 22.08], [6.973, 3.839, 16.675], [3.835, 7.021, 22.081], [8.799, 4.431, 18.784], [9.081, 8.316, 22.458], [3.407, 3.487, 14.537], [2.081, 5.879, 22.504], [2.069, 3.066, 22.447], [5.58, 9.681, 20.977], [1.601, 0.911, 17.614], [9.077, 0.621, 22.506], [3.83, 0.295, 20.687], [5.585, 8.317, 22.456], [4.08, 2.69, 18.412], [6.459, 1.564, 13.643], [5.58, 4.43, 20.989], [3.574, 0.99, 17.067], [3.132, 1.57, 14.821], [2.138, 9.685, 18.859], [5.937, 5.604, 17.061], [5.572, 0.621, 22.504], [7.371, 9.959, 16.435], [2.109, 2.391, 18.745], [7.324, 1.767, 22.088], [0.096, 10.086, 17.159], [9.076, 9.68, 20.979], [9.632, 7.565, 14.359], [9.083, 5.874, 22.51], [3.834, 3.016, 20.5], [7.55, 6.752, 17.741], [3.832, 5.543, 20.696], [8.986, 0.532, 16.102], [5.19, 1.077, 15.11], [4.457, 5.85, 15.682], [9.843, 10.2, 14.571], [9.068, 3.064, 22.464], [7.322, 3.014, 20.503], [2.078, 9.685, 20.973], [8.957, 9.094, 18.877], [0.327, 5.542, 20.695], [3.832, 8.24, 18.354], [4.887, 6.659, 18.337], [7.512, 2.874, 18.42], [4.372, 8.866, 16.409], [8.088, 2.05, 14.947], [5.787, 9.279, 18.684], [3.071, 7.552, 15.332], [5.631, 4.143, 18.82], [0.324, 8.266, 20.496], [7.333, 7.021, 22.088], [7.966, 4.151, 14.96], [7.334, 8.265, 20.498], [3.894, 7.287, 13.508], [9.517, 4.926, 15.922], [1.399, 1.551, 15.752], [7.81, 7.142, 13.71], [7.398, 8.298, 18.664], [9.082, 5.65, 17.534], [3.561, 3.987, 17.054], [6.73, 3.613, 13.271], [0.247, 5.956, 14.686]]}, "structure_after_r2SCAN": {"cell_angstrom": [10.5, 10.5, 28.0], "elements": "O O O O O O Si Si Si O O O Si O Si Si Si Si O O O O O Si O O O Si O O Si O O O Si O O O Si O O Si O O O O O Si Si O Si O O O O O Si O O Si O Si O Si Si Si O O Si O O O O Hf Hf O Hf Hf O O Hf O O O Hf O O O O O O O Hf O Hf O O O O O Hf Hf O O O Hf Hf Hf O Hf O Hf O O O Hf O Hf O O O O O Hf O O O O O Hf O O Hf O Hf O O O Hf O O Hf Hf O O O O Mg Al Al O O Mg", "tags": "110011000000110100011000011101011011011011000001000010111000010101010111122221121222212121222121212221222112111121121212212111122212111111112212111111111", "positions_angstrom": [[0.438, 5.54, 12.893], [3.757, 5.806, 11.163], [2.245, 6.961, 6.274], [9.739, 0.756, 5.487], [0.715, 1.259, 11.454], [7.812, 8.125, 12.002], [4.377, 3.445, 7.055], [8.325, 4.834, 6.836], [2.793, 5.748, 7.202], [3.972, 4.904, 6.423], [1.731, 2.239, 9.126], [9.006, 8.667, 5.815], [3.622, 4.882, 15.393], [2.328, 5.842, 15.302], [6.05, 4.673, 9.064], [7.69, 9.662, 11.713], [5.438, 9.182, 6.892], [8.047, 7.608, 6.612], [8.058, 1.578, 7.258], [2.87, 2.65, 11.351], [4.593, 7.965, 10.801], [2.16, 9.079, 8.025], [0.265, 2.458, 7.064], [9.608, 6.411, 8.847], [4.755, 3.789, 8.616], [6.753, 4.176, 10.482], [3.224, 0.783, 13.095], [0.136, 10.259, 11.348], [3.973, 8.956, 6.216], [8.561, 4.931, 12.384], [6.451, 1.424, 7.136], [6.596, 10.145, 10.648], [6.059, 6.08, 12.354], [10.213, 9.863, 7.695], [10.126, 5.078, 11.637], [0.34, 3.766, 10.942], [1.187, 9.284, 5.617], [5.695, 6.2, 9.355], [0.253, 8.98, 14.01], [9.506, 5.06, 7.948], [9.637, 6.022, 10.405], [4.623, 6.898, 12.081], [5.422, 9.258, 8.535], [1.712, 4.614, 7.674], [3.032, 2.526, 6.942], [6.487, 8.022, 6.485], [5.645, 2.652, 6.424], [4.234, 6.682, 9.82], [9.346, 2.083, 6.398], [3.34, 6.514, 8.515], [2.411, 8.58, 6.489], [6.914, 4.845, 7.683], [7.317, 10.419, 13.126], [8.411, 7.38, 8.221], [0.772, 9.592, 10.058], [9.051, 10.393, 11.207], [1.384, 2.526, 10.703], [0.404, 7.352, 8.618], [8.251, 6.157, 5.899], [1.647, 2.975, 7.696], [6.047, 0.08, 6.332], [3.864, 1.4, 11.69], [5.942, 1.275, 8.669], [6.926, 4.749, 11.995], [10.173, 9.781, 6.074], [5.466, 0.002, 9.592], [8.738, 3.546, 5.914], [4.099, 0.419, 10.404], [0.667, 8.96, 8.638], [7.318, 6.025, 15.021], [0.598, 9.188, 12.457], [5.319, 1.909, 12.151], [10.542, 7.007, 17.514], [2.416, 4.571, 20.83], [9.413, 4.565, 20.836], [0.664, 0.429, 20.538], [0.67, 7.154, 21.932], [0.698, 8.666, 18.136], [6.162, 1.736, 18.051], [7.667, 5.68, 20.551], [5.83, 0.193, 16.756], [7.667, 0.431, 20.545], [5.919, 6.01, 22.362], [0.649, 3.151, 20.347], [4.166, 1.901, 21.931], [9.283, 1.953, 17.581], [2.414, 0.761, 22.348], [1.655, 8.59, 14.754], [5.913, 3.199, 22.316], [2.538, 7.784, 17.284], [2.424, 8.454, 22.294], [4.183, 8.403, 20.343], [0.661, 1.902, 21.93], [7.278, 3.96, 16.51], [4.174, 7.156, 21.931], [9.131, 4.611, 18.645], [9.42, 8.452, 22.308], [3.592, 3.664, 14.344], [2.42, 6.014, 22.354], [2.408, 3.201, 22.297], [5.92, 9.816, 20.827], [1.842, 1.23, 17.581], [9.416, 0.756, 22.356], [4.169, 0.431, 20.536], [5.924, 8.452, 22.306], [4.439, 2.913, 18.252], [6.66, 1.66, 13.55], [5.919, 4.565, 20.839], [3.821, 1.208, 17.016], [3.359, 1.769, 14.768], [2.448, 9.907, 18.73], [6.167, 5.702, 16.837], [5.911, 0.756, 22.354], [7.658, 10.198, 16.299], [2.447, 2.852, 18.52], [7.664, 1.902, 21.938], [0.415, 10.324, 17.049], [9.415, 9.815, 20.829], [9.778, 7.737, 14.362], [9.422, 6.009, 22.36], [4.174, 3.152, 20.35], [7.787, 6.877, 17.615], [4.171, 5.678, 20.546], [9.288, 0.746, 15.96], [5.415, 1.276, 15.045], [4.747, 6.085, 15.387], [10.152, 10.389, 14.459], [9.407, 3.199, 22.314], [7.662, 3.149, 20.353], [2.418, 9.82, 20.823], [9.259, 9.263, 18.728], [0.666, 5.677, 20.545], [4.133, 8.41, 18.219], [5.104, 6.798, 18.082], [7.848, 3.061, 18.258], [4.604, 9.092, 16.28], [8.376, 2.201, 14.742], [6.109, 9.413, 18.543], [3.324, 7.748, 15.236], [5.976, 4.315, 18.7], [0.664, 8.402, 20.346], [7.672, 7.156, 21.938], [8.27, 4.29, 14.758], [7.673, 8.4, 20.348], [4.072, 7.603, 13.392], [9.763, 5.04, 15.814], [1.638, 1.824, 15.724], [8.002, 7.319, 13.672], [7.716, 8.43, 18.516], [9.332, 5.834, 17.378], [4.201, 4.206, 16.775], [6.734, 3.732, 13.269], [0.488, 6.164, 14.695]]}, "run_times": ["melt and quench of 2 cells with the learned potential PET-MAD, 64 runs (153 atoms): 1,910 to 5,342 s each on 4 vCPUs (AMD EPYC, Intel Xeon).", "r²SCAN relaxation, 128 runs (153 atoms): 105 to 599 s each on 16 vCPUs (AMD EPYC, Intel Xeon).", "HSE06 single point, 3 runs (153 atoms): 315 to 392 s each on 16 vCPUs (AMD EPYC)."]}